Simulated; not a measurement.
{"material": "amorphous Hf₃₆Si₂₆Nb₂₃Y₁₅ oxide", "nominal_atomic_percent": {"Hf": 11.84, "Nb": 7.57, "O": 67.11, "Si": 8.55, "Y": 4.93}, "how_its_cells_were_made": "The learned potential PET-MAD-S 1.6 cooled 6 melts of about 99 atoms (starting temperature 4200 to 4500 K) at 93 to 99 K/ps, with its pressure corrected to DFT's, to 45% of their starting temperature, and then to 300 K in a few ps. VASP, in r²SCAN+rVV10 without spin, then relaxed each glass's atoms and volume at 0 K. Springs kept the hot anions from pairing. So fast a quench leaves more disorder than a real glass has, and the composition may really crystallise or unmix.", "cells": 6, "density": {"method": "The volume that VASP's r²SCAN+rVV10 gave after the learned potential's quench.", "known_error": "It was 4% from the measured density (root mean square) in 45 oxide glasses and dense films.", "g_per_cm3": 5.87}, "thermal_conductivity": {"method": "Calculated by the harmonic theory of Allen and Feldman, in r²SCAN+rVV10 without spin, by our plane-wave PAW DFT code. That relaxed each cell's atoms again at its volume, to 0.003 eV/Å, and found its force constants by perturbation theory, at 500 eV and Γ. They were interpolated to 4×4×4 wavevectors, with the long-ranged forces of the Born charges. A mode's diffusivity sums its couplings to the others by the heat flux, and we gave that sum's delta function a Gaussian's standard deviation of 1.2 meV, which is four spacings of the lower half of the modes. The modes have Bose–Einstein statistics, and the structure is frozen at every temperature. Anharmonicity, the long free paths of sound waves, any electrons' heat and a film's interfaces are left out.", "known_error": "It usually reads low, and it failed its check on films. For about 55 bulk oxide glasses at room temperature, it gave a median 0.8 of the measured value, and 0.65 to 1.1 for eight in ten. About a quarter of those were measured as diffusivities, which we multiplied by our own heat capacities. For 19 oxide and nitride films the median was 0.8 too, but that range was 0.5 to 1.6, and it predicted the changes between one laboratory's films no better than assuming none. In–Zn and In–Ga–Zn oxides read 0.45 to 0.75, and no oxide of Hf or Zr could be checked. Other temperatures are nearly unchecked, and the cold values can be much lower still, as Si₃N₄'s was at 100 K.", "numerical_tests": "In tests on three to fourteen oxide cells each, other k-points, a higher cutoff or HSE06 moved the value at 300 K by under 2%. Twice the atoms moved Al₂O₃'s by 2%, and SiO₂'s by −1 ± 8%. VASP's force constants, with our own sum, agreed within 3% in two cells.", "cautions": ["Some of these results are doubtful; see the notes after them."], "at_300_k_w_per_m_k": 0.721, "its_standard_error_over_the_cells": 0.01, "by_cell_at_300_k_w_per_m_k": {"1": 0.667, "2": 0.718, "3": 0.764, "4": 0.72, "5": 0.735, "6": 0.725}, "thermal_diffusivity_at_300_k_mm2_per_s": 0.317, "by_temperature_w_per_m_k": {"100 K": 0.37, "150 K": 0.503, "200 K": 0.599, "250 K": 0.67, "300 K": 0.721, "400 K": 0.789, "500 K": 0.828, "600 K": 0.852}, "notes_on_the_results": {"cautions": ["In cells 2 and 6, some interpolated modes away from Γ are imaginary, and are left out."]}}, "minimum_thermal_conductivity": {"method": "Cahill and Pohl's formula, for comparison, with the speeds of sound from Voigt's averages of VASP's r²SCAN+rVV10 elastic constants. For those a learned potential proposed how the ions follow a strain.", "known_error": "For about 75 oxides and nitrides, the value at 300 K was a median 1.0 times the measured one, and 0.7 to 1.6 for eight in ten. Such cells' Young's moduli average about a fifth under the measured ones, so the speeds are probably a tenth low.", "longitudinal_and_transverse_speeds_km_per_s": [4.75, 2.54], "at_300_k_w_per_m_k": 0.9, "at_high_temperature_w_per_m_k": 0.99}, "thermodynamics": {"method": "Our harmonic sums over the same r²SCAN+rVV10 modes of our DFT code, at constant volume.", "known_error": "They weren't checked against measurements. They leave out anharmonicity, expansion, the glass transition and the configurational entropy.", "heat_capacity_j_per_g_k": {"100 K": 0.158, "150 K": 0.239, "200 K": 0.302, "250 K": 0.351, "300 K": 0.388, "400 K": 0.439, "500 K": 0.47, "600 K": 0.49}, "vibrational_entropy_at_300_k_j_per_k_and_mole_of_atoms": 18.5, "zero_point_energy_mev_per_atom": 77.4}, "vibrations": {"method": "Our sums over the same harmonic r²SCAN+rVV10 modes and Allen–Feldman diffusivities of our DFT code, with the cells pooled. A participation ratio is 1 where all atoms share a mode's energy equally.", "known_error": "They weren't checked against measurements. In four cells of various glasses, VASP's wavenumbers agreed within about 5 cm⁻¹ (root mean square). So small a cell describes the lowest band poorly, and overstates a localised mode's participation ratio.", "columns": ["per cent of the modes", "their mean diffusivity in mm²/s", "per cent of the conductivity at 300 K", "their mean participation ratio at Γ", "per cent of the infrared intensity at Γ, by the Born charges of every cell"], "by_wavenumber_per_cm": {"0 to 100": [8.6, 0.581, 22.0, 0.23, 0.7], "100 to 200": [16.9, 0.369, 26.5, 0.33, 4.7], "200 to 300": [15.8, 0.279, 17.5, 0.39, 10.7], "300 to 400": [13.6, 0.26, 12.5, 0.36, 13.5], "400 to 500": [12.2, 0.241, 9.0, 0.31, 14.7], "500 to 600": [9.6, 0.224, 5.6, 0.26, 13.6], "600 to 700": [6.4, 0.259, 3.5, 0.21, 10.5], "700 to 800": [4.7, 0.216, 1.7, 0.16, 7.7], "800 to 900": [4.4, 0.151, 0.9, 0.11, 8.8], "900 to 1000": [4.3, 0.144, 0.6, 0.11, 6.5], "1000 to 1100": [2.9, 0.147, 0.3, 0.06, 7.1], "1100 to 1200": [0.5, 0.088, 0.0, 0.03, 1.3], "1200 to 1300": [0.1, 0.036, 0.0, 0.02, 0.2]}}, "dielectric_response": {"method": "Perturbation theory in r²SCAN+rVV10 by our DFT code, on a shifted 2×2×2 mesh, with the ions' part from the harmonic modes at Γ. One soft mode can dominate that part in a cell, so these are medians over every cell.", "known_error": "These weren't themselves checked against measurements. In 356 oxide cells both constants were a median 2% above those of a method in VASP, whose static constant erred by about 25% against measured oxides. That one was 1.6 to 1.8 times too high for five of nine films with much La or Zr, and only 0.4 to 0.6 of the four highest measured constants, those of Nb₂O₅, SrTa₂O₆, LaLuO₃ and a bismuth borate.", "electronic_dielectric_constant": 3.83, "static_dielectric_constant": 16.1, "mean_born_charges_e": {"Hf": 4.92, "Nb": 5.45, "O": -2.24, "Si": 3.56, "Y": 3.99}}, "run_times": ["r²SCAN+rVV10 relaxation, perturbation theory with a field and Allen–Feldman sums in our DFT code, 6 runs (98 to 100 atoms): 476 to 640 s each on 16 vCPUs (AMD EPYC)."]}